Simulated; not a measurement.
{"formula": "Y3Pd3Cu", "space_group": "Imm2", "property": "relaxed structure and formation energy", "method": {"name": "r²SCAN", "program": "dft", "known_error": "On alloys and other crystals with few anions or none in our tests, it missed measured formation enthalpies by 0.05 eV per atom and volumes by 1.5% on average. Its competing phases and elements may have used any of our builds. Put on one zero, their energies agreed within 0.13 meV per atom in nine of ten, but about one magnetic run in fifty ended in another state."}, "notes": ["A learned potential took the relaxation's first steps, and DFT finished it. No distortion of lower symmetry was looked for, except any that an order of spins or orbitals brings, so the crystal may be unstable against one.", "The hull is built from a list of measured and predicted phases of these elements, in the same method. Most of those were relaxed by a learned potential and then loosely by DFT, which in a few left the potential's cell as it was.", "In our tests the cohesive energies of 22 transition metals missed by 0.4 eV per atom on average, and a compound carries its elements' errors in proportion.", "The states at the Fermi level are averaged over about 0.1 eV.", "A label such as Y1 counts that element's sites, in the structure's order.", "The formation energy is relative to hcp Y (ferromagnetic in r²SCAN, unlike the real metal; the moments lower that metal by about 40 meV per Y atom), fcc Pd (ferromagnetic in r²SCAN, unlike the real metal; the moments lower that metal by about 10 meV per Pd atom) and fcc Cu.", "Our list of phases has no other structure of this formula, so none was compared."], "structure": {"cell": {"a": 3.768, "b": 4.188, "c": 18.839}, "sites": [["Y", "2a", 0, 0, 0], ["Y", "2a", 0, 0, 0.3702], ["Y", "2b", 0, 0.5, 0.1836], ["Pd", "2a", 0, 0, 0.5284], ["Pd", "2a", 0, 0, 0.8318], ["Pd", "2b", 0, 0.5, 0.6219], ["Cu", "2b", 0, 0.5, 0.752]], "relaxed_in": "r²SCAN", "before_relaxation": {"source": "a calculated one from the Alexandria database", "space_group": "Imm2", "cell": {"a": 3.743, "b": 4.275, "c": 18.94}, "sites": [["Y", "2a", 0, 0, 0], ["Y", "2a", 0, 0, 0.3718], ["Y", "2b", 0, 0.5, 0.1837], ["Pd", "2a", 0, 0, 0.5292], ["Pd", "2a", 0, 0, 0.8328], ["Pd", "2b", 0, 0.5, 0.6223], ["Cu", "2b", 0, 0.5, 0.7532]]}}, "values": {"formation_energy_eV_per_atom": -0.743, "energy_above_hull_meV_per_atom": 55, "cohesive_energy_eV_per_atom": 4.82, "band_gap_eV": 0.0, "states_at_fermi_level_per_eV_per_atom": 0.47, "unenhanced_sommerfeld_coefficient_mJ_per_K2_per_mol_of_atoms": 1.1, "density_g_per_cm3": 7.26, "volume_Å3_per_atom": 21.23, "magnetic_order": "none", "dimensions_of_bonding": 3, "is_polar": true, "nearest_neighbours_Å": {"Pd–Cu": 2.45, "Pd–Pd": 2.74, "Y–Pd": 2.87}, "neighbours": {"Y1": "7 Pd (4 at 2.87, 2 at 2.97 and 1 at 3.17 Å) and 6 Y (4 at 3.73 and 2 at 3.77 Å)", "Y2": "5 Pd (4 at 2.91 and 1 at 2.98 Å), 2 Cu at 2.92 Å and 6 Y (4 at 3.73 and 2 at 3.77 Å)", "Y3": "8 Pd (4 at 3.05, 2 at 3.37 and 2 at 3.48 Å) and 4 Cu at 3.10 Å", "Pd1": "2 Pd at 2.74 Å and 7 Y (4 at 2.87, 1 at 2.98 and 2 at 3.48 Å)", "Pd2": "2 Cu at 2.58 Å (109° apart) and 7 Y (4 at 2.91, 1 at 3.17 and 2 at 3.37 Å)", "Pd3": "1 Cu at 2.45 Å, 2 Pd at 2.74 Å and 6 Y (2 at 2.97 and 4 at 3.05 Å)", "Cu": "3 Pd (1 at 2.45 and 2 at 2.58 Å) and 6 Y (2 at 2.92 and 4 at 3.10 Å)"}, "shortest_distances_of_other_pairs_Å": {"Cu–Cu": 3.77}, "lowest_mixture_of_other_formulas": [{"formula": "YPd", "space_group": "Cmcm", "share_of_atoms": 0.629, "formation_energy_eV_per_atom": -0.921, "structure_is_from": "the Materials Project"}, {"formula": "Y3Pd4", "space_group": "R-3", "share_of_atoms": 0.2, "formation_energy_eV_per_atom": -0.933, "structure_is_from": "the Materials Project"}, {"formula": "YCu5", "space_group": "P6/mmm", "share_of_atoms": 0.171, "formation_energy_eV_per_atom": -0.194, "structure_is_from": "the Materials Project"}], "energy_above_that_mixture_meV_per_atom": 55}, "notes_on_the_results": {"notes": ["No lower state came from starting with parallel or opposed spins."]}, "run_times": {"relaxation_and_ground_state": ["The learned potential PET-MAD, first guess at the structure, which DFT may not use (7 atoms): 10 s on 4 vCPUs (AMD EPYC).", "r²SCAN single point, 11 runs (7 atoms): from 14 s (256 k-points, light settings) to 52 s (640 k-points) on 4 vCPUs (Intel Xeon), summing to 5.6 min.", "r²SCAN single point, 2 runs (14 atoms, spin-polarised, light settings): 14 s (162 k-points) and 16 s (128 k-points) on 16 vCPUs (AMD EPYC).", "r²SCAN relaxation (7 atoms, 240 k-points, 6 steps): 65 s on 4 vCPUs (Intel Xeon).", "r²SCAN relaxation (7 atoms, 640 k-points, 4 steps): 22 s on 16 vCPUs (Intel Xeon).", "r²SCAN single point with band energies (7 atoms, 392 k-points, bands at 287 k-points): 11 s on 16 vCPUs (AMD EPYC).", "Together these used 44 vCPU-minutes."]}}